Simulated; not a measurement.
{"formula": "BiInO4", "space_group": "P2/c", "property": "surface energy and band edges", "of": {"face": "(1 1 0)", "terminations": ["half a plane of O, with BiIn at 0.58 Å beneath it as cut", "half a plane of O, with 2 O at 1.25 Å beneath it as cut"]}, "method": {"name": "r²SCAN on a slab", "program": "dft"}, "notes": ["The cut leaves half of one plane on each side, and a face that ends in a whole plane can have very different values.", "The cut breaks 9.7 In–O (2.14 to 2.20 Å) and 2.4 Bi–O (2.05 Å) bonds per nm², for the two new faces together.", "The slab's two sides differ, so its energy and stress are their means, and any pair of numbers is in the order of the terminations.", "The slab is bare and stoichiometric. A learned potential (PET-OMat) chose its cut.", "The values leave out spin–orbit coupling.", "The remaining notes are on the crystal's structure and ground state.", "The gap of an oxide of Zn, Cd, In or tetravalent Sn in r²SCAN is often half the real one."], "caution": "Some of these results are doubtful; see the notes after them.", "structure": {"cell": {"a": 4.947, "b": 5.876, "c": 5.395, "beta": 91.66}, "sites": [["Bi", "2e", 0, 0.1746, 0.25], ["In", "2f", 0.5, 0.6725, 0.25], ["O", "4g", 0.2277, 0.0991, 0.9301], ["O", "4g", 0.2663, 0.3965, 0.4183]], "relaxed_in": "r²SCAN", "starting_structure": "a calculated one from the Open Quantum Materials Database", "slab": {"atoms": 60, "thickness_A": 18.9, "surface_cell": {"a": 5.39, "b": 7.68, "gamma": 88.9}}}, "values": {"mean_surface_energy_J_per_m2": null, "ionisation_energy_eV": null, "electron_affinity_eV": null}, "ground_state": {"method": "r²SCAN", "program": "dft", "energy_above_hull_meV_per_atom": 28, "magnetic_order": "none"}, "notes_on_the_results": {"notes": ["As cut, the slab seems to have an electric field inside, from a polar cut or from charge that passes between its sides, and it wasn't relaxed. Another termination of this face needn't have one. Such a field tilts a slab's levels, and makes its energy depend on its thickness. So its figures are unreliable, and none is given as a value."], "on_the_method": {"known_error": "None applies, since it gives no value."}}, "run_times": {"this_property": ["The learned potential PET-OMat, first guess at the structure, which DFT may not use (12 atoms): 6 s on 4 vCPUs (AMD EPYC).", "The learned potential PET-OMat, screening and relaxations of candidate slabs, 3 runs (at most 128 atoms): from 46 s (1 face) to 5.9 min (14 faces) on 16 vCPUs (AMD EPYC), summing to 8.8 min.", "r²SCAN relaxation in a fixed cell, 8 runs (cell with vacuum): from 16 s (24 atoms, 25 k-points, 4 steps) to 2.4 min (60 atoms, 35 k-points, 6 steps) on 16 vCPUs (Intel Xeon), summing to 7.5 min.", "r²SCAN single point, 12 runs: from 13 s (36 atoms, 12 k-points, cell with vacuum) to 5.0 min (60 atoms, 88 k-points, cell with vacuum) on 16 vCPUs, summing to 16 min.", "r²SCAN single point, 4 runs: from 17 s (24 atoms, 12 k-points, cell with vacuum) to 24 s (12 atoms, 176 k-points) on 4 vCPUs (Intel Xeon), summing to 83 s.", "r²SCAN single point with band energies, 3 runs (cell with vacuum): from 42 s (36 atoms, 36 k-points, bands at 38 k-points) to 2.9 min (72 atoms, 64 k-points, bands at 20 k-points) on 16 vCPUs, summing to 5.2 min.", "r²SCAN single point with band energies, 2 runs (12 atoms, bands at 1 k-point): 11 s (126 k-points) and 15 s (112 k-points) on 4 vCPUs (Intel Xeon).", "HSE06 single point with band energies (12 atoms, 112 k-points, bands at 2 k-points): 27 s on 16 vCPUs (Intel Xeon).", "HSE06 single point, 3 runs (cell with vacuum): from 53 s (24 atoms, 12 k-points) to 3.5 min (48 atoms, 9 k-points) on 16 vCPUs, summing to 6.5 min.", "Together these used 12 vCPU-hours.", "These runs were for 4 cuts of its faces together."]}}